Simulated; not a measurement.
{"formula": "KNdP4O12", "space_group": "C2/c", "property": "elastic stiffness", "method": {"name": "r²SCAN, from the stresses under strains of about 1% with the atoms relaxed, at 0 K", "program": "our DFT code", "known_error": "In our tests of r²SCAN on semiconductors and insulators without moments, the bulk modulus was typically 6% from the measured one (167 crystals), and the shear modulus 4%, mostly too high (57)."}, "notes": ["The constants are the independent ones, in Voigt's notation, with x along a and y in the plane of a and b.", "The first three moduli are a polycrystal's, as Hill's means of Reuss's and Voigt's bounds, and they give the sound speeds and the Debye temperature. The hydrostatic bulk modulus is a single crystal's, in the limit of zero pressure. The minimum conductivity is Cahill's estimate of what vibrations alone would carry in the same solid fully disordered, at high temperature, and isn't the crystal's.", "An elastically stable crystal can still have unstable vibrations.", "With 4f held in the core, any softening from those electrons' order or their response to a strain is left out. In our tests on 19 such crystals of trivalent lanthanides, eight of them elements, the bulk modulus was typically 4% from the measured one.", "The remaining notes are on the crystal's structure and ground state.", "Nd is calculated as trivalent, with its 4f electrons held in the core, so their moment and levels are left out. Its PAW file is pslibrary's, regenerated with an added f projector that was set by agreement with VASP.", "The gap in r²SCAN is usually too narrow, but the 4f levels that are left out, above all Pr's and Tb's, can really lie inside a wide gap, and make the real one narrower still."], "structure": {"cell": {"a": 7.905, "b": 12.461, "c": 10.651, "beta": 110.46}, "sites": [["K", "4e", 0, 0.1839, 0.25], ["Nd", "4e", 0, 0.88, 0.25], ["P", "8f", 0.0417, 0.3291, 0.0008], ["P", "8f", 0.2161, 0.4776, 0.441], ["O", "8f", 0.061, 0.245, 0.5953], ["O", "8f", 0.0702, 0.4272, 0.9151], ["O", "8f", 0.0907, 0.3743, 0.426], ["O", "8f", 0.1544, 0.0151, 0.4185], ["O", "8f", 0.2093, 0.298, 0.1127], ["O", "8f", 0.2185, 0.0243, 0.6733]], "relaxed_in": "r²SCAN", "starting_structure": "a measured one from the Crystallography Open Database"}, "values": {"bulk_modulus_GPa": 31.4, "shear_modulus_GPa": 27.3, "young_modulus_GPa": 63.5, "poisson_ratio": 0.16, "elastically_stable": true, "elastic_constants_GPa": {"C11": 80.6, "C12": 0.4, "C13": 12.2, "C22": 54.9, "C23": 22.1, "C33": 88.3, "C44": 27.6, "C55": 28.6, "C66": 23.8, "C15": -2.2, "C25": 3.6, "C35": -0.7, "C46": 7.9}, "density_g_per_cm3": 3.37, "hydrostatic_bulk_modulus_GPa": 30.2, "bulk_modulus_bounds_GPa": [30.2, 32.6], "shear_modulus_bounds_GPa": [26.0, 28.6], "universal_anisotropy_index": 0.57, "bulk_over_shear_modulus": 1.15, "young_moduli_along_x_y_z_GPa": [78.6, 48.8, 77.5], "linear_compressibilities_along_x_y_z_per_TPa": [11.4, 15.9, 5.76], "longitudinal_sound_speed_km_per_s": 4.48, "transverse_sound_speed_km_per_s": 2.85, "mean_sound_speed_km_per_s": 3.13, "debye_temperature_K": 390, "minimum_lattice_thermal_conductivity_W_per_m_K": 0.99}, "measured": ["Measured on KNdP4O12 (monoclinic, P21): density 3.38 g/cm³ (from lattice constants)."], "ground_state": {"method": "r²SCAN", "program": "our DFT code", "energy_above_hull_meV_per_atom": 0, "magnetic_order_without_4f_moments": "none"}, "run_times": {"this_property": ["Our DFT code, r²SCAN relaxation in a fixed cell for the elastic constants, 9 runs (36 atoms, 45 k-points): from 41 s (4 steps) to 1.8 min (7 steps) on 16 vCPUs (Intel Xeon), summing to 10 min."]}}